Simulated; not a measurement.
{"formula": "ZnCoON", "space_group": "P4/nmm", "property": "lattice thermal conductivity", "of": {"temperature_K": 300}, "method": {"name": "the phonons' Boltzmann equation with three-phonon, four-phonon and isotope scattering but none by spins, and wave-like tunnelling between branches, on forces from r²SCAN", "program": "The DFT code, phono3py 4.13 and FourPhonon 1.3, with our own scripts for the force constants", "known_error": "In our test of r²SCAN near 300 K on 44 crystals that are bonded in three dimensions, it lay typically 13% above single crystals' measured values and 50% above polycrystals', and one in ten was off by a factor of 2. None of those was a metal or a magnet, or held hydrogen."}, "notes": ["The conductivity is a mean over directions, for the perfect lattice as it is at 0 K, whether or not that survives to this temperature.", "The force constants were fitted to the forces in 48 randomly displaced supercells, with Born charges found by perturbation theory with PBEsol+U, on the crystal as relaxed in that, with a U of 3.32 eV on Co.", "The strongest bonds set the cubic forces' share, which says little of a loosely held atom.", "The carriers' medians are weighted by the heat that each mode carries, and that of the free path needn't be the product of the other two. These medians follow whichever modes still carry the heat, so more scattering can raise them.", "Branches are counted from the lowest at each wavevector.", "The phonons' mesh has 1,183 wavevectors, and a listed mode's share of the heat is that of all its equivalent wavevectors together. The modes nearest Γ also stand for the longer waves that the mesh misses, so their shares, and those of the lowest frequencies, depend on the mesh.", "Tunnelling between branches is in the conductivity, and is left out of the shares of the heat and of the medians.", "The grains' walls are taken to scatter every phonon. The values by axis within one grain include tunnelling.", "The crystal is taken as perfectly ordered, and any mixing of its elements on one kind of site, as in a solid solution, would usually lower the conductivity, and greatly if their masses differ widely.", "The heat capacity and the diffusivity too are the vibrations' alone.", "Wavevectors q are in the reciprocal axes of the conventional cell.", "The remaining notes are on the crystal's structure and ground state.", "r²SCAN can choose the wrong magnetic order, or give one to a crystal that really has none."], "caution": "The crystal's structure or ground state is in some doubt; see the notes after the results.", "structure": {"origin_choice": 2, "cell": {"a": 3.719, "c": 6.844}, "sites": [["Zn", "2a", 0.75, 0.25, 0], ["Co", "2c", 0.25, 0.25, 0.3964], ["O", "2b", 0.75, 0.25, 0.5], ["N", "2c", 0.25, 0.25, 0.1281]], "relaxed_in": "r²SCAN", "starting_structure": "a calculated one from the Open Quantum Materials Database"}, "values": {"conductivity_W_per_m_K": 19, "conductivity_by_axis_W_per_m_K": {"a": 22, "b": 22, "c": 13}, "isotopically_pure_conductivity_W_per_m_K": 20, "conductivity_in_100_nm_grains_W_per_m_K": 10, "conductivity_by_axis_within_one_100_nm_grain_W_per_m_K": {"a": 12, "b": 12, "c": 5.2}, "frequency_below_which_heat_is_carried_in_100_nm_grains_cm-1": {"50%": 123, "90%": 311}, "percent_of_heat_by_the_lowest_three_branches_in_100_nm_grains": 40, "lattice_thermal_diffusivity_mm2_per_s": 7.0, "isochoric_heat_capacity_MJ_per_m3_K": 2.78, "heat_carriers": {"median_free_path_nm": 86, "median_speed_km_per_s": 2.8, "median_lifetime_ps": 20, "percent_of_heat_capacity_that_carries_half_the_heat": 0.89}, "frequency_below_which_heat_is_carried_cm-1": {"50%": 63, "90%": 203}, "percent_of_heat_by_frequency_cm-1": {"0 to 50": 41, "50 to 100": 21, "100 to 150": 19, "150 to 200": 8, "200 to 250": 3, "250 to 300": 1, "300 to 350": 1, "over 350": 4}, "percent_of_heat_by_branch": {"1": 17, "2": 33, "3": 13, "4": 4, "5": 9, "6": 10, "7 to 24": 13}, "modes_that_carry_the_most_heat": [{"branch": 2, "at": "q = (1/13, 0, 1/7)", "equivalent_wavevectors": 8, "frequency_cm-1": 34, "speed_km_per_s": 3.6, "lifetime_ps": 210, "percent_of_heat": 6.5}, {"branch": 2, "at": "q = (1/13, 0, 0)", "equivalent_wavevectors": 4, "frequency_cm-1": 28, "speed_km_per_s": 4.0, "lifetime_ps": 290, "percent_of_heat": 6.5}, {"branch": 1, "at": "q = (1/13, 0, 0)", "equivalent_wavevectors": 4, "frequency_cm-1": 19, "speed_km_per_s": 2.7, "lifetime_ps": 350, "percent_of_heat": 3.7}, {"branch": 2, "at": "q = (0, 0, 1/7)", "equivalent_wavevectors": 2, "frequency_cm-1": 19, "speed_km_per_s": 2.7, "lifetime_ps": 440, "percent_of_heat": 2.4}, {"branch": 1, "at": "q = (0, 0, 1/7)", "equivalent_wavevectors": 2, "frequency_cm-1": 19, "speed_km_per_s": 2.7, "lifetime_ps": 440, "percent_of_heat": 2.4}, {"branch": 2, "at": "q = (1/13, 1/13, 0)", "equivalent_wavevectors": 4, "frequency_cm-1": 27, "speed_km_per_s": 2.7, "lifetime_ps": 240, "percent_of_heat": 2.2}, {"branch": 2, "at": "q = (1/13, 1/13, 1/7)", "equivalent_wavevectors": 8, "frequency_cm-1": 35, "speed_km_per_s": 2.8, "lifetime_ps": 120, "percent_of_heat": 2.1}, {"branch": 3, "at": "q = (1/13, 0, 0)", "equivalent_wavevectors": 4, "frequency_cm-1": 43, "speed_km_per_s": 5.9, "lifetime_ps": 39, "percent_of_heat": 2.0}], "heat_capacity_weighted_anharmonic_linewidth_percent_of_frequency": 2.1, "cubic_forces_at_classical_thermal_displacements_percent_of_harmonic": 20, "four_phonon_percent_of_heat_carrying_phonons_scattering": 11, "tunnelling_percent_of_conductivity": 1}, "ground_state": {"method": "r²SCAN", "program": "dft", "energy_above_hull_meV_per_atom": 366, "magnetic_order": "antiferromagnetic", "kind_of_order_is_decided_in_this_method": false}, "notes_on_the_results": {"notes": ["The forces are those of the antiferromagnetic state that was calculated, at 0 K. Its spins then have less symmetry than the crystal, so the fit averages the force constants over their domains, and misses the harmonic forces by 2.4%. Heat that the spins carry is left out, and so is their scattering of phonons. That scattering would lower the lattice's part, above all where the spins are disordered. In our test at 300 K, MnF₂, MnO and MnTe, and NiO and Fe₂O₃ with a U, came out at 0.7 to 1.4 times their measured conductivities, but Cr₂O₃ at 3.4 times.", "The conductivity would be 15% higher without four-phonon scattering, and 3% lower in the relaxation-time approximation.", "Our own correction for the longest sound waves, which phono3py's mesh samples poorly, gives 14% of the conductivity.", "By the fitted force constants, the lowest optical mode at Γ is 77 cm⁻¹, moving the atoms mostly along c, with 100% of its kinetic energy on Zn; and the lowest mode of the waves that double the cell, at Z, is 57 cm⁻¹, moving the atoms mostly perpendicular to c, with 85% of its kinetic energy on Zn and 14% on N. A mode can be low because its atoms are heavy, so these shares needn't show which atom is held most loosely.", "A separate calculation of its harmonic spectrum, by frozen waves, found no imaginary mode at its own wavevectors.", "The remaining notes are on the crystal's structure and ground state.", "The magnetic order is undecided, since the states that were compared may fill their orbitals differently.", "Without a U, the gap in r²SCAN of a compound with moments on an open d shell can be several times too narrow."]}, "run_times": {"this_property": ["Drawing of randomly displaced supercells: 2 s on 4 vCPUs (AMD EPYC).", "r²SCAN single point, 52 runs (spin-polarised): from 11 s (48 atoms, 12 k-points) to 79 s (80 atoms, 18 k-points) on 16 vCPUs, summing to 29 min.", "PBEsol+U single point, 6 runs (16 atoms, spin-polarised): from 8 s (54 k-points) to 22 s (256 k-points) on 4 vCPUs, summing to 77 s.", "PBEsol+U search for the lowest filling of the orbitals, 2 runs (16 atoms, 3×3×3 k-mesh, spin-polarised, light settings): 6 to 7 s each on 4 vCPUs (AMD EPYC).", "PBEsol+U relaxation (16 atoms, 96 k-points, spin-polarised, 7 steps): 12 s on 16 vCPUs (AMD EPYC).", "PBEsol+U single point with band energies (16 atoms, 200 k-points, bands at 140 k-points, spin-polarised): 21 s on 16 vCPUs (AMD EPYC).", "PBEsol+U single point with band energies (16 atoms, 200 k-points, bands at 16 k-points, spin-polarised): 21 s on 4 vCPUs (AMD EPYC).", "PBEsol+U DFPT permittivity and Born charges with their ground state (16 atoms, 200 k-points, further k-points of its own for the field's response, spin-polarised): 86 s on 16 vCPUs (Intel Xeon).", "phono3py and FourPhonon, phonon Boltzmann transport with three-phonon scattering and randomly sampled four-phonon processes, after a fit of force constants to given forces (8 atoms, 1,183 three-phonon q-points): 2.3 min on 16 vCPUs (AMD EPYC).", "Together these used 8.9 vCPU-hours."]}}